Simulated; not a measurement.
{"formula": "AcAlOsO6", "space_group": "P312", "property": "relaxed structure and formation energy", "method": {"name": "r²SCAN", "program": "dft", "known_error": "On oxides and halides in our tests, it missed measured formation enthalpies by 0.07 eV per atom and volumes by 1% on average."}, "notes": ["A learned potential took the relaxation's first steps, and DFT finished it. No distortion of lower symmetry was looked for, except any that an order of spins or orbitals brings, so the crystal may be unstable against one.", "The values with spin–orbit coupling rest on a further run, with no atom moved and the spins started along c. All the others leave it out.", "The hull is built from a list of measured and predicted phases of these elements, in the same method. Most of those were relaxed by a learned potential and then loosely by DFT, which in a few left the potential's cell as it was.", "In our tests the cohesive energies of 22 transition metals missed by 0.4 eV per atom on average, and a compound carries its elements' errors in proportion.", "The formation energy is relative to fcc Al, fcc Ac, hcp Os and O₂ molecules.", "Our list of phases has no other structure of this formula, so none was compared.", "Actinium has no stable isotope, so this crystal is radioactive.", "Its gap is called direct or indirect in the zone of the magnetic cell, which is 4 times as large as the crystal's primitive cell and folds its bands.", "The magnetic orders were compared without spin–orbit coupling, which is strong on Os, and can change which is lowest.", "r²SCAN can choose the wrong magnetic order, or give one to a crystal that really has none."], "caution": "Some of these results are doubtful; see the notes after them.", "structure": {"cell": {"a": 5.09, "c": 5.349}, "sites": [["Al", "1a", 0, 0, 0], ["Ac", "1d", "1/3", "2/3", 0.5], ["Os", "1e", "2/3", "1/3", 0], ["O", "6l", 0.331, 0.0511, 0.7996]], "relaxed_in": "r²SCAN", "before_relaxation": {"source": "a calculated one from the Alexandria database", "space_group": "P312", "cell": {"a": 5.139, "c": 5.376}, "sites": [["Al", "1a", 0, 0, 0], ["Ac", "1d", "1/3", "2/3", 0.5], ["Os", "1e", "2/3", "1/3", 0], ["O", "6l", 0.3304, 0.0457, 0.7996]]}}, "values": {"formation_energy_eV_per_atom": -2.49, "energy_above_hull_meV_per_atom": 20, "cohesive_energy_eV_per_atom": 6.08, "band_gap_eV": 0.37, "gap_is_direct": false, "least_direct_gap_eV": 0.38, "density_g_per_cm3": 7.47, "volume_Å3_per_atom": 13.34, "magnetic_order": "antiferromagnetic", "kind_of_order_is_decided_in_this_method": true, "net_moment_μB_per_formula_unit": 0.0, "formation_energy_with_spin_orbit_eV_per_atom": -2.494, "band_gap_with_spin_orbit_eV": 0.36, "dimensions_of_bonding": 3, "is_polar": false, "nearest_neighbours_Å": {"Al–O": 1.9, "Os–O": 1.92, "Ac–O": 2.53}, "neighbours": {"Al": "6 O at 1.90 Å [AlO₆ octahedron, angles 80 to 99°]", "Ac": "6 O at 2.53 Å [AcO₆ octahedron, angles 84 to 96°]", "Os": "6 O at 1.92 Å [OsO₆ octahedron, angles 79 to 99°]", "O": "1 Al at 1.90 Å, 1 Os at 1.92 Å (Al–O–Os 101°) and 1 Ac at 2.53 Å"}, "shortest_distances_of_other_pairs_Å": {"Al–Os": 2.94, "Al–Ac": 3.97, "Ac–Os": 3.97}, "lowest_mixture_of_other_formulas": [{"formula": "Ac3Os2O10", "space_group": "C2/m", "share_of_atoms": 0.507, "formation_energy_eV_per_atom": -2.552, "structure_is_by_analogy": true}, {"formula": "Al2O3", "space_group": "R-3c", "share_of_atoms": 0.278, "formation_energy_eV_per_atom": -3.308, "structure_is_from": "the Materials Project"}, {"formula": "OsO4", "space_group": "C2/c", "share_of_atoms": 0.145, "formation_energy_eV_per_atom": -1.023, "structure_is_from": "the Materials Project"}, {"formula": "Ac4Os6O19", "space_group": "I23", "share_of_atoms": 0.07, "formation_energy_eV_per_atom": -2.122, "structure_is_by_analogy": true}], "energy_above_that_mixture_meV_per_atom": 20}, "notes_on_the_results": {"notes": ["Through its 6 O, Al shares edges with 3 Os, and corners with 6 Ac. Through its 6 O, Ac shares corners with 6 Al and 6 Os. Through its 6 O, Os shares edges with 3 Al, and corners with 6 Ac.", "In its magnetic order, a distortion strains the crystal by up to 2.4% and shifts atoms by up to 0.07 Å, which is averaged out in the structure that is given. Before that averaging, Os has 6 O at 1.89 to 1.96 Å.", "Spin–orbit coupling changes the gap by at most a third, and on average narrows the direct gaps by under a third of the least one, so the bands are taken not to be inverted by it. Its band edges weren't searched for again with spin–orbit coupling, so its gap with that may be too wide.", "Without a U, the gap in r²SCAN of a compound with moments on an open d shell can be several times too narrow."]}, "run_times": {"relaxation_and_ground_state": ["The learned potential PET-MAD, first guess at the structure, which DFT may not use (9 atoms): 9 s on 4 vCPUs (AMD EPYC).", "r²SCAN single point, 9 runs: from 16 s (9 atoms, 6×6×6 k-mesh, light settings) to 54 s (18 atoms, 108 k-points, spin-polarised, light settings) on 4 vCPUs (Intel Xeon), summing to 4.8 min.", "r²SCAN single point, 8 runs (spin-polarised): from 12 s (9 atoms, 900 k-points) to 2.3 min (36 atoms, 48 k-points, light settings) on 16 vCPUs, summing to 7.6 min.", "r²SCAN relaxation, 6 runs (spin-polarised): from 18 s (9 atoms, 300 k-points, 2 steps) to 11 min (36 atoms, 98 k-points, 4 steps) on 16 vCPUs, summing to 36 min.", "r²SCAN single point with band energies, 3 runs (36 atoms, spin-polarised): from 74 s (32 k-points, bands at 12 k-points) to 4.3 min (98 k-points, bands at 101 k-points) on 16 vCPUs (Intel Xeon), summing to 7.5 min.", "r²SCAN+SOC single point with band energies (36 atoms, 32 k-points, bands at 12 k-points): 5.0 min on 16 vCPUs (Intel Xeon).", "Together these used 15 vCPU-hours."]}}